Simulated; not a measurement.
{"formula": "C14H38N8NiO12", "space_group": "P-1", "property": "orbital make-up of the electronic states", "method": {"name": "r²SCAN+rVV10, with Löwdin's projections of the states", "program": "our DFT code", "known_error": "In our tests on 61 crystals, our DFT code and VASP agreed within 0.05 eV on a centre and 1 point on a share nine times in ten, but another choice of orbitals often changes a share by 10 to 60% of itself, and typically moves a centre by 0.1 eV, or by 0.3 for an early metal's d and 0.7 for a metal's p."}, "notes": ["Our DFT code projects the states on free atoms' orbitals, made orthogonal by Löwdin's method, and our own script averages over energy, so counts and shares are approximate.", "A shell's centre is the mean energy of the middle 80% of its filled states, over all its element's atoms, and its marks are the means around their 10% and 90% points. Its count includes its share of the bonds, so a formally empty shell has one too.", "Energies are from the valence-band top, and states are counted down to −12 eV. A shell may have gaps between its marks, so its centre is a mean and needn't be a level. Weight in a distant band can pull a mark far out, and the centre too.", "The shares of the highest filled and the lowest empty state are means over any states that are degenerate with them. Those within 0.3 eV can differ, since a flatter band nearby can outweigh that state.", "The rest of the states lies in shells that aren't named, such as most elements' outer s, or in no orbital, as between the atoms. Most metals' empty p shells aren't projected on, so their neighbours' counts and shares take in part of that weight.", "The remaining notes are on the crystal's structure and ground state.", "Without a U, the gap in r²SCAN+rVV10 of a compound with moments on an open d shell can be several times too narrow.", "r²SCAN+rVV10 can choose the wrong magnetic order, or give one to a crystal that really has none."], "caution": "Some of these results are doubtful; see the notes after them.", "structure": {"cell": {"a": 6.573, "b": 8.609, "c": 10.745, "alpha": 82.31, "beta": 80.18, "gamma": 76.98}, "sites": [["N", "2i", 0.0647, 0.7548, 0.0551], ["N", "2i", 0.1312, 0.0397, 0.1537], ["N", "2i", 0.2819, 0.9602, 0.8744], ["N", "2i", 0.311, 0.3749, 0.1722], ["H", "2i", -0.0013, 0.8721, 0.666], ["H", "2i", 0.0759, 0.7475, 0.8015], ["H", "2i", 0.142, 0.6433, 0.3311], ["H", "2i", 0.102, 0.5752, 0.6341], ["H", "2i", 0.1429, 0.2346, 0.5225], ["H", "2i", 0.1917, 0.7848, 0.3941], ["H", "2i", 0.1942, 0.9329, 0.1996], ["H", "2i", 0.2022, 0.0641, 0.6979], ["H", "2i", 0.2482, 0.1027, 0.1283], ["H", "2i", 0.246, 0.3037, 0.7353], ["H", "2i", 0.2752, 0.292, 0.3943], ["H", "2i", 0.3168, 0.4755, 0.5322], ["H", "2i", 0.3265, 1.0047, 0.4288], ["H", "2i", 0.3562, 0.0528, 0.8705], ["H", "2i", 0.3697, 0.873, 0.6918], ["H", "2i", 0.3817, 0.8601, 0.9069], ["H", "2i", 0.3532, 0.6263, 0.618], ["H", "2i", 0.4933, 0.8491, 0.4562], ["H", "2i", 0.4997, 0.3489, 0.7167], ["Ni", "1a", 0, 0, 0], ["C", "2i", 0.0421, 0.8716, 0.7601], ["C", "2i", 0.1561, 0.6227, 0.0591], ["C", "2i", 0.2353, 0.9446, 0.7477], ["C", "2i", 0.2648, 0.4612, 0.0645], ["C", "2i", 0.2717, 0.5279, 0.6223], ["C", "2i", 0.3319, 0.3791, 0.9485], ["C", "2i", 0.3313, 0.4006, 0.7274], ["O", "2i", 0.0783, 0.742, 0.37], ["O", "2i", 0.257, 0.4429, 0.2746], ["O", "2i", 0.2773, 0.2057, 0.4651], ["O", "2i", 0.2741, 0.474, 0.8465], ["O", "2i", 0.3694, 0.8915, 0.4132], ["O", "2i", 0.4299, 0.2409, 0.9457]], "relaxed_in": "r²SCAN+rVV10", "starting_structure": "a measured one from the Crystallography Open Database"}, "values": {"filled_shells": {"N 2p": {"electrons_per_atom": 3.6, "centre_eV": -5.81, "lower_mark_eV": -8.8, "upper_mark_eV": -2.1}, "H 1s": {"electrons_per_atom": 0.5, "centre_eV": -6.68, "lower_mark_eV": -10.0, "upper_mark_eV": -3.6}, "Ni 3d": {"electrons_per_atom": 8.3, "centre_eV": -1.99, "lower_mark_eV": -4.9, "upper_mark_eV": -0.9}, "C 2p": {"electrons_per_atom": 2.5, "centre_eV": -6.04, "lower_mark_eV": -9.5, "upper_mark_eV": -3.2}, "O 2p": {"electrons_per_atom": 4.7, "centre_eV": -5.1, "lower_mark_eV": -8.9, "upper_mark_eV": -2.3}}, "shares_within_0.3_eV_of_the_valence_band_top_percent": {"N 2p": 49, "Ni 3d": 37, "H 1s": 3, "C 2p": 2, "O 2p": 1, "the rest": 8}, "shares_within_0.3_eV_of_the_conduction_band_bottom_percent": {"N 2p": 49, "O 2p": 26, "C 2p": 20, "Ni 3d": 1, "H 1s": 1, "the rest": 3}, "shares_of_the_highest_filled_state_percent": {"N 2p": 51, "Ni 3d": 37, "H 1s": 3, "C 2p": 2, "the rest": 7}, "shares_of_the_lowest_empty_state_percent": {"N 2p": 50, "O 2p": 28, "C 2p": 17, "H 1s": 1, "the rest": 3}, "other_spins_edge_below_the_valence_band_top_eV": 1.04, "other_spins_edge_above_the_conduction_band_bottom_eV": 0.01, "top_and_bottom_have_opposite_spins": false}, "ground_state": {"method": "r²SCAN+rVV10", "program": "our DFT code", "energy_above_hull_meV_per_atom": 184, "magnetic_order": "ferromagnetic", "kind_of_order_is_decided_in_this_method": false}, "notes_on_the_results": {"notes": ["What a shell has below the lowest energy that is counted, as in the 2s bands of N, O and F, is left out, so its count can be short. That limit may run through a band here, so the marks and centres of H 1s may depend on it.", "The remaining notes are on the crystal's structure and ground state.", "Its volume ends 7% smaller than in the measured structure from which it began. The calculation leaves out thermal and zero-point expansion.", "The magnetic order is undecided, since the lowest states are too close to rank with confidence."]}, "run_times": {"this_property": ["Our DFT code, r²SCAN+rVV10 single point with density of states (73 atoms, 36 k-points, 378-point k-mesh for the density of states, spin-polarised): 7.3 min on 16 vCPUs (Intel Xeon)."]}}